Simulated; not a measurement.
{"formula": "Ca5Y3Se8", "space_group": "R-3m", "property": "Bader charges", "method": {"name": "r²SCAN+rVV10, with Bader's analysis of the density", "program": "our DFT code", "known_error": "In our tests on over 100 crystals, our DFT code's and VASP's mean charges of an element differed by 0.01 e in the median, and by about 0.3 e at most, in perchlorates, where our DFT code's match a calculation with all the electrons."}, "notes": ["A Bader charge is not an oxidation state: in a salt it's usually smaller, and in an alloy it also counts how the atoms share the space.", "Our own script averages the atoms' charges, and gives any maximum of the density on a bond between two like atoms of a non-metal or metalloid to those atoms.", "Electrons between the atoms, as in an electride, count as an atom's unless the density has a maximum there."], "values": {"mean_charges_e": {"Ca": 1.44, "Y": 1.78, "Se": -1.57}, "mean_basin_volumes_Å3": {"Ca": 13.6, "Y": 16.1, "Se": 34.8}}, "structure": {"cell": {"a": 8.214, "c": 20.277}, "sites": [["Ca", "3a", 0, 0, 0], ["Ca", "3b", 0, 0, 0.5], ["Ca", "9d", 0.5, 0, 0.5], ["Y", "9e", 0.5, 0, 0], ["Se", "6c", 0, 0, 0.2512], ["Se", "18h", 0.1656, 0.8344, 0.5845]], "relaxed_in": "r²SCAN+rVV10", "starting_structure": "a calculated one from the Alexandria database"}, "ground_state": {"method": "r²SCAN+rVV10", "program": "our DFT code", "energy_above_hull_meV_per_atom": 15, "magnetic_order": "none"}, "run_times": {"this_property": ["Our DFT code, r²SCAN+rVV10 single point with Bader charges (16 atoms, 6×6×6 k-mesh): 19 s on 16 vCPUs (AMD EPYC)."]}}